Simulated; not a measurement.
{"formula": "Cu2Al3", "space_group": "R-3m", "property": "electric field gradients and quadrupole couplings", "method": {"name": "r²SCAN", "program": "dft", "known_error": "In our tests on 74 crystals, 83 quadrupole couplings of various elements lay typically 10% from the measured ones, and within 25% four times in five, though small ones can be far off."}, "notes": ["The gradients are for atoms at rest. Vzz is the tensor's principal value of largest size. A coupling is the size of eQVzz/h, for the isotope's tabulated quadrupole moment Q (Stone, IAEA, INDC(NDS)-0833, 2021). A site's number counts its element's sites in the structure's order."], "caution": "Some of these results are doubtful; see the notes after them.", "values": {"sites": {"Cu": {"Vzz_1e21_V_per_m2": -0.93, "asymmetry": 0.0, "Vzz_axis": "along c", "isotope": "63Cu", "quadrupole_coupling_size_MHz": 4.94, "highest_NQR_line_MHz": 2.47}, "Al1": {"Vzz_1e21_V_per_m2": -1.41, "asymmetry": 0.0, "isotope": "27Al", "quadrupole_coupling_size_MHz": 4.99, "highest_NQR_line_MHz": 1.5}, "Al2": {"Vzz_1e21_V_per_m2": -0.86, "asymmetry": 0.0, "isotope": "27Al", "quadrupole_coupling_size_MHz": 3.03, "highest_NQR_line_MHz": 0.91}}}, "structure": {"cell": {"a": 2.796, "c": 30.788}, "sites": [["Cu", "6c", 0, 0, 0.3987], ["Al", "3a", 0, 0, 0], ["Al", "6c", 0, 0, 0.2036]], "relaxed_in": "r²SCAN", "starting_structure": "a calculated one from the Alexandria database"}, "ground_state": {"method": "r²SCAN", "program": "dft", "energy_above_hull_meV_per_atom": 122, "magnetic_order": "none"}, "notes_on_the_results": {"notes": ["At Cu, a coarser mesh of k-points changes the gradient by 9%.", "By Löwdin's projections, Cu's d orbitals hold 9.72 electrons, and dxy + dx²−y² − (dxz + dyz)/2 − dz² is +0.05, with z along the axis of Vzz. These counts move charge from anions to cations, so they compare only between sites with like neighbours, and to about 0.03 electron. A positive imbalance makes Vzz more positive, but uneven p orbitals, which aren't counted, often outweigh it.", "At Al1 and Al2, a coarser mesh of k-points may change the gradient by up to a quarter, or by 0.04 × 10²¹ V/m² where it is small.", "The remaining notes are on the crystal's structure and ground state.", "Another structure of this formula, one from the Materials Project in space group P-3m1, lies 92 meV per atom below the crystal."]}, "run_times": {"this_property": ["r²SCAN single point with electric field gradients (5 atoms, 6,534 k-points): 15 s on 16 vCPUs (Intel Xeon).", "r²SCAN single point with electric field gradients (5 atoms, 3,125 k-points): 21 s on 4 vCPUs (Intel Xeon).", "r²SCAN single point (5 atoms, 1,568 k-points): 15 s on 4 vCPUs (Intel Xeon).", "Together these used 6.4 vCPU-minutes."]}}